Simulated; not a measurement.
{"formula": "MnRhGe", "space_group": "Ima2", "property": "magnetocrystalline anisotropy and orbital moments", "method": {"name": "r²SCAN with spin–orbit coupling, in the projected form, by second variation, summed by tetrahedra, without the spins' canting", "program": "dft", "known_error": "On 20 ferromagnetic metals in our tests, given their measured structures and orders, it had the measured easy direction for 16 and the anisotropy constant within a factor of two for 10, but another order can reverse its sign. r²SCAN has no unique form for spins that can tilt. On 60 random magnets with small cells, in the DFT code but with smearing, older PAW data and coarser k-meshes, the spin–orbit part in its multicollinear form, which we trust less, differed from the projected form's by a median of 21%, and had the other sign for 6."}, "notes": ["The anisotropy field is 2K/M, the magnetic hardness is √(K/μ₀M²), and the bound on the energy product is for a coercivity as large as that field.", "The anisotropy is for 0 K, and includes the dipolar energy. We haven't tested the orbital moments against measurements.", "An element's sites are numbered as they come in the structure.", "The remaining notes are on the crystal's structure and ground state.", "r²SCAN can give a metal moments that are too large, or that the real one lacks, and can choose the wrong order.", "r²SCAN's large moments on Mn made several metals' volumes over 5% too large in our tests."], "structure": {"cell": {"a": 7.172, "b": 11.254, "c": 6.553}, "sites": [["Mn", "4b", 0.25, 0.0072, 0], ["Mn", "4b", 0.25, 0.2163, 0.3717], ["Mn", "4b", 0.25, 0.6935, 0.8926], ["Rh", "4a", 0, 0, 0.3358], ["Rh", "8c", 0.0301, 0.6281, 0.223], ["Ge", "4b", 0.25, 0.0245, 0.5943], ["Ge", "8c", 0.0043, 0.6672, 0.5917]], "relaxed_in": "r²SCAN", "starting_structure": "a measured one from the Crystallography Open Database"}, "values": {"anisotropy_constant_MJ_per_m3": 0.25, "anisotropy_energy_meV_per_magnetic_atom": 0.067, "easy_axis": "b", "hard_axis": "a", "direction_is_clear_of_the_k_point_error": true, "anisotropy_field_T": 0.58, "magnetic_hardness_parameter": 0.52, "bound_on_the_energy_product_kJ_per_m3": 229, "spin_magnetisation_T": 1.07, "orbital_moments_μB": {"spins along b": {"Mn1": 0.022, "Mn2": 0.019, "Mn3": 0.02, "Rh1": 0.012, "Rh2": 0.016}, "spins along c": {"Mn1": 0.018, "Mn2": 0.019, "Mn3": 0.022, "Rh1": 0.013, "Rh2": 0.013}}}, "ground_state": {"method": "r²SCAN", "program": "dft", "energy_above_hull_meV_per_atom": 0, "magnetic_order": "ferromagnetic"}, "notes_on_the_results": {"notes": ["Spin–orbit coupling is added to the collinear state by second variation. In r²SCAN the spin moments within atomic spheres are Mn1 3.89, Mn2 3.82, Mn3 3.94, Rh1 0.25, Rh2 0.29, Ge1 −0.04, Ge2 −0.13 μB.", "The easiest direction is b. Spins along c cost 0.067 meV per magnetic atom more, and along a, the hardest, 0.224. The barrier between the first two is K = 0.245 MJ/m³, to within about 0.005 from the k-points and how they are summed.", "In meV per magnetic atom, the energy along c less that along b is made of +0.066 from spin–orbit coupling in second variation with smearing, +0.000 from removing the smearing and +0.002 from the dipolar fields between the atoms (without a sample's shape). Half the change in each element's spin–orbit energy is Mn +0.008, Rh +0.051, Ge +0.005. That splits what two elements cause together equally between them, and would add up to the first part if second order were exact.", "Orbital moments are means over a site's atoms, projected on orthogonalised (Löwdin) atomic orbitals, in second variation, and positive where parallel to the atom's spin.", "The dipolar part is summed over the spin density of the run without spin–orbit coupling. It leaves out each atom's field on itself, taking an atom to be all the points that lie nearest to it.", "In its projected form, r²SCAN sees the spin density only along the direction that is being tested, so a tilt of the spins away from that direction has no exchange field. Symmetry lets the spins cant when they lie along some of these directions. The projected form leaves out the energy of that canting, which can exceed the whole anisotropy, and reverse its sign.", "The finest k-mesh has 1,536 points. The directions' energies are summed on it by tetrahedra, which have no smearing but converge more slowly with the k-mesh. The density, the spin and orbital moments and the elements' shares have a Gaussian smearing of 0.1 eV. The PAW data and the cutoff, of 528 eV, are the defaults of the DFT code."]}, "run_times": {"this_property": ["r²SCAN single point (18 atoms, 192 k-points, spin-polarised): 39 s on 8 vCPUs (Intel Xeon).", "NumPy and SciPy, dipolar sum over the spin density: 6 s on 8 vCPUs (Intel Xeon).", "r²SCAN single point with force-theorem magnetic anisotropy, continued from the converged state, 2 runs (18 atoms, 192 k-points, spin-polarised): 2.8 min and 9.3 min (1,536-point k-mesh for the non-self-consistent bands) on 8 vCPUs (Intel Xeon).", "Together these used 1.7 vCPU-hours."]}}